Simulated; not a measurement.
{"formula": "Cd4TeSe2S", "space_group": "I-42m", "property": "point defect", "of": {"defect": "interstitial H"}, "method": {"name": "HSE06 supercell at one k-point, with the atoms held where r²SCAN+rVV10 left them after a search in PBEsol, and corrected for its size", "program": "VASP 6.6.1, with our DFT code for the band gap and the permittivities, and pydefect 0.10.1 for the correction", "known_error": "Hydrogen's levels were 0.09 eV from measured ones on average in eight semiconductors."}, "notes": ["Charges from +1 to −1 were calculated, in a supercell of 48 atoms whose images lie 11.5 Å apart. There, at one mean-value k-point, away from Γ, VASP relaxed twelve defect structures with PBEsol, and then, with r²SCAN+rVV10, the best at each charge that the defect held. A relaxation stops, often at its first step in the second functional, once it is predicted to gain under 4 meV more in the first or 8 meV in the second, and that gain is counted. One that runs out of steps may have up to 50 meV left. The size correction (after Kumagai and Oba) uses a static permittivity of 10.0.", "Only its likeliest places were calculated, so a lower one may have been missed. Only the nearest neighbours are listed, so longer bonds may be left out.", "A shallow level's depth isn't the hybrid's own, since the model takes its mass and permittivity from the study in r²SCAN.", "The remaining notes are on the crystal's structure and ground state.", "Without spin–orbit coupling, a narrow gap in r²SCAN+rVV10 of a compound of Sb, Te, Hg or Tl can be too wide as well as too narrow.", "With spin–orbit coupling a gap in r²SCAN+rVV10 is usually too narrow, so it needn't be nearer the real one than the gap without."], "structure": {"cell": {"a": 6.148, "c": 12.239}, "sites": [["Cd", "8i", 0.2318, 0.2318, 0.6266], ["Te", "2a", 0, 0, 0], ["Se", "4d", 0, 0.5, 0.25], ["S", "2b", 0, 0, 0.5]], "relaxed_in": "r²SCAN+rVV10", "starting_structure": "a calculated one from the Alexandria database"}, "values": {"host_band_gap_eV": 1.56, "stable_charges": [1, 0], "transition_levels": [{"charges": "+1/0", "above_valence_band_eV": 1.54, "below_conduction_band_eV": 0.02, "kind": "shallow donor"}]}, "ground_state": {"method": "r²SCAN+rVV10", "program": "our DFT code", "energy_above_hull_meV_per_atom": 11, "magnetic_order": "none"}, "notes_on_the_results": {"notes": ["VASP then ran HSE06 on three of the defect's structures and on the perfect cell, with the atoms held. Those are the states that were stable in r²SCAN or might become so, and the hybrid hasn't tested any other charge. The valence-band top is the perfect cell's highest level, moved by r²SCAN's step from its k-point to the true top, and the gap of 1.6 eV is HSE06's by our DFT code. These values leave out spin–orbit coupling, which narrows the ground state's gap by 0.12 eV.", "As the Fermi level rises through the gap, the defect's charge goes from +1 to 0. (+1/0) is shallow: no deeper state of its electron was found, and a hydrogen-like model with a calculated band mass of 0.12 free-electron masses binds it by roughly 0.016 eV. No negative state was found to be stable in the gap (though the crossing (+1/−1) lies only 0.06 eV inside the conduction band).", "Counting from the valence-band top, the study from r²SCAN+rVV10's energies, in the same gap, has (+1/−1) at 1.41 eV.", "At a charge of +1, it has 1 S at 1.35 Å, and one Cd atom has moved 0.8 Å away from it."]}, "run_times": {"this_property": ["Our DFT code, r²SCAN single point, 2 runs (8 atoms): 5 s (36 k-points) and 15 s (200 k-points) on 4 vCPUs (AMD EPYC).", "Our DFT code, r²SCAN single point with band energies, 2 runs (8 atoms, 36 k-points): 4 s (bands at 3 k-points) and 19 s (bands at 49 k-points) on 4 vCPUs.", "Our DFT code, HSE06 single point (8 atoms, 75 k-points): 49 s on 16 vCPUs (AMD EPYC).", "Our DFT code, r²SCAN single point with band energies (8 atoms, 75 k-points, bands at 4 k-points): 10 s on 4 vCPUs (AMD EPYC).", "Our DFT code, r²SCAN DFPT Γ-point phonons, permittivity and Born charges with their ground state (8 atoms, 5×5×5 k-mesh, 7×7×7 k-mesh for the density and further k-points of its own for the field's response): 66 s on 16 vCPUs (AMD EPYC).", "pydefect, finite-size charge corrections, 14 runs: 2 to 3 s each on 4 vCPUs (AMD EPYC), summing to 33 s.", "Its runs, timed or not, include those on the perfect crystal, and the semilocal search for the defect's structures."]}}